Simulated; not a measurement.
{"formula": "SrZrTiIr2", "space_group": "I-4m2", "property": "relaxed structure and formation energy", "method": {"name": "r²SCAN", "program": "dft", "known_error": "On alloys and other crystals with few anions or none in our tests, it missed measured formation enthalpies by 0.05 eV per atom and volumes by 1.5% on average. Its competing phases and elements may have used any of our builds. Put on one zero, their energies agreed within 0.13 meV per atom in nine of ten, but about one magnetic run in fifty ended in another state."}, "notes": ["A learned potential took the relaxation's first steps, and DFT finished it. No distortion of lower symmetry was looked for, except any that an order of spins or orbitals brings, so the crystal may be unstable against one.", "The values with spin–orbit coupling rest on a further run, with no atom moved. All the others leave it out.", "The hull is built from a list of measured and predicted phases of these elements, in the same method. Most of those were relaxed by a learned potential and then loosely by DFT, which in a few left the potential's cell as it was.", "In our tests the cohesive energies of 22 transition metals missed by 0.4 eV per atom on average, and a compound carries its elements' errors in proportion.", "The states at the Fermi level are averaged over about 0.1 eV.", "Our list of phases has no other structure of this formula, so none was compared."], "structure": {"cell": {"a": 4.421, "c": 11.096}, "sites": [["Sr", "2a", 0, 0, 0], ["Zr", "2c", 0, 0.5, 0.25], ["Ti", "2d", 0, 0.5, 0.75], ["Ir", "4e", 0, 0, 0.3802]], "relaxed_in": "r²SCAN", "before_relaxation": {"source": "a calculated one from the Alexandria database", "space_group": "I-4m2", "cell": {"a": 4.437, "c": 11.176}, "sites": [["Sr", "2a", 0, 0, 0], ["Zr", "2c", 0, 0.5, 0.25], ["Ti", "2d", 0, 0.5, 0.75], ["Ir", "4e", 0, 0, 0.3804]]}}, "values": {"formation_energy_eV_per_atom": -0.712, "energy_above_hull_meV_per_atom": 87, "cohesive_energy_eV_per_atom": 6.0, "band_gap_eV": 0.0, "states_at_fermi_level_per_eV_per_atom": 0.81, "unenhanced_sommerfeld_coefficient_mJ_per_K2_per_mol_of_atoms": 1.9, "density_g_per_cm3": 9.36, "volume_Å3_per_atom": 21.68, "magnetic_order": "none", "formation_energy_with_spin_orbit_eV_per_atom": -0.71, "band_gap_with_spin_orbit_eV": 0.0, "states_at_fermi_level_with_spin_orbit_per_eV_per_atom": 0.68, "dimensions_of_bonding": 3, "is_polar": false, "nearest_neighbours_Å": {"Ti–Ir": 2.64, "Zr–Ir": 2.64, "Sr–Ir": 3.4}, "neighbours": {"Sr": "8 Ir at 3.40 Å, 4 Zr at 3.55 Å and 4 Ti at 3.55 Å", "Zr": "4 Ir at 2.64 Å, 4 Ti at 3.13 Å and 4 Sr at 3.55 Å [distorted cuboctahedron]", "Ti": "4 Ir at 2.64 Å, 4 Zr at 3.13 Å and 4 Sr at 3.55 Å [distorted cuboctahedron]", "Ir": "2 Zr at 2.64 Å, 2 Ti at 2.64 Å, 1 Ir at 2.66 Å and 4 Sr at 3.40 Å"}, "lowest_mixture_of_other_formulas": [{"formula": "ZrTiIr2", "space_group": "Cmcm", "share_of_atoms": 0.8, "formation_energy_eV_per_atom": -0.999, "structure_is_by_analogy": true}, {"formula": "Sr", "share_of_atoms": 0.2}], "energy_above_that_mixture_meV_per_atom": 87}, "notes_on_the_results": {"notes": ["The formation energy is relative to fcc Sr (ferromagnetic in r²SCAN, unlike the real metal; the moments lower that metal by about 8 meV per Sr atom), ω-Zr (lower in r²SCAN than its usual form), ω-Ti (lower in r²SCAN than its usual form) and fcc Ir.", "No lower state came from starting with parallel or opposed spins."]}, "run_times": {"relaxation_and_ground_state": ["The learned potential PET-MAD, first guess at the structure, which DFT may not use (5 atoms): 14 s on 4 vCPUs (AMD EPYC).", "r²SCAN single point, 14 runs: from 7 s (5 atoms, 288 k-points, spin-polarised, light settings) to 73 s (10 atoms, 144 k-points, spin-polarised, light settings) on 4 vCPUs, summing to 5.1 min.", "r²SCAN single point (10 atoms, 144 k-points, spin-polarised, light settings): 9 s on 16 vCPUs (AMD EPYC).", "r²SCAN relaxation (5 atoms, 400 k-points, 5 steps): 9 s on 4 vCPUs (AMD EPYC).", "r²SCAN single point with band energies (5 atoms, 400 k-points, bands at 184 k-points): 32 s on 4 vCPUs (Intel Xeon).", "r²SCAN single point with density of states (5 atoms, 243 k-points, 1,944-point k-mesh for the density of states): 23 s on 4 vCPUs (Intel Xeon).", "r²SCAN+SOC single point with density of states (5 atoms, 243 k-points, 1,944-point k-mesh for the density of states): 13 s on 16 vCPUs (AMD EPYC).", "Together these used 32 vCPU-minutes."]}}